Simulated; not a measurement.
{"formula": "MgAgGa6", "space_group": "Cmmm", "property": "plasma frequency and Fermi velocity", "method": {"name": "r²SCAN", "program": "The DFT code and BoltzTraP2 26.3.1", "known_error": "In our tests on 28 metals, its plasma frequencies missed the measured ones by 13% in the median and were mostly too high, most of all in the magnets Fe and FeSn, at 1.7 and 2.6 times the measured."}, "notes": ["BoltzTraP2 interpolated the bands from 4368 irreducible k-points. The sums over the Fermi surface are at 300 K, without spin–orbit coupling. The plasma frequency is Drude's, unscreened. All electrons are taken to have one mean free path λ, which isn't calculated. Correlations that make electrons heavier are left out."], "structure": {"cell": {"a": 6.364, "b": 9.715, "c": 4.705}, "sites": [["Mg", "2a", 0, 0, 0], ["Ag", "2b", 0.5, 0, 0], ["Ga", "4e", 0.25, 0.25, 0], ["Ga", "4h", 0.2919, 0, 0.5], ["Ga", "4j", 0, 0.207, 0.5]], "relaxed_in": "r²SCAN", "starting_structure": "a calculated one from the Alexandria database"}, "values": {"plasma_frequency_eV": 8.58, "rms_fermi_velocity_1e5_m_per_s": 12.3, "resistivity_times_mean_free_path_1e-16_ohm_m2": 8.54, "lowest_plasma_frequency_eV": 8.39, "highest_plasma_frequency_eV": 8.78, "resistivity_times_mean_free_path_along_best_axis_1e-16_ohm_m2": 8.1, "resistivity_times_mean_free_path_along_worst_axis_1e-16_ohm_m2": 8.79}, "ground_state": {"method": "r²SCAN", "program": "dft", "energy_above_hull_meV_per_atom": 137, "magnetic_order": "none"}, "notes_on_the_results": {"notes": ["The plasma frequency is 8.78 eV along c, 8.58 along b and 8.39 along a, with a root mean square of 8.58. On their own k-mesh, these sums have 0.34 states per eV and atom at the Fermi level.", "The resistivity times λ is 8.10 × 10⁻¹⁶ Ω m² along c, 8.77 along a and 8.79 along b, with a harmonic mean of 8.54."]}, "run_times": {"this_property": ["r²SCAN single point with band energies (8 atoms, 288 k-points, bands at 97 k-points): 17 s on 4 vCPUs (AMD EPYC).", "r²SCAN single point with band energies, 9 runs (8 atoms, 288 k-points): from 9 s (bands at 234 k-points) to 48 s (bands at 2,184 k-points) on 16 vCPUs (AMD EPYC), summing to 2.9 min.", "BoltzTraP2, band interpolation and Boltzmann transport, 4 runs (8 atoms, 6 bands): from 13 s (234 irreducible k-points) to 22 s (1,560 irreducible k-points) on 4 vCPUs (Intel Xeon), summing to 65 s.", "BoltzTraP2, band interpolation and Boltzmann transport (8 atoms, 6 bands, 4,368 irreducible k-points): 68 s on 32 vCPUs (Intel Xeon).", "Together these used 88 vCPU-minutes."]}}